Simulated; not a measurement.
{"formula": "Ba2YCu3O7", "space_group": "Pmmm", "property": "relaxed structure and ground state", "method": {"name": "BEEF-vdW", "program": "VASP 6.6.1", "in_general": "The crystal is relaxed with density functional theory in VASP, a plane-wave PAW code, using BEEF-vdW, a nonlocal van der Waals functional that was trained on molecules, solids and surfaces, with spin. DFT starts from a learned potential's guess (PET-MAD or PET-OMat) where that lies near the starting structure, and from the starting structure too where the guess goes far. A few collinear magnetic orders are tried wherever a moment survives, and the relaxation keeps the starting symmetry unless such an order lowers it. All this is at 0 K, for perfectly ordered crystals, without zero-point energy, spin–orbit coupling or a Hubbard U. VASP gives the energies, forces and stresses, and our own optimiser moves the atoms and the cell, with the stress corrected for the finite cutoff."}, "structure": {"cell": {"a": 3.837, "b": 3.96, "c": 11.887}, "sites": [["Ba", "2q", 0, 0, 0.3194], ["Y", "1a", 0, 0, 0], ["Cu", "1h", 0.5, 0.5, 0.5], ["Cu", "2t", 0.5, 0.5, 0.1465], ["O", "1d", 0.5, 0, 0.5], ["O", "2r", 0, 0.5, 0.1183], ["O", "2s", 0.5, 0, 0.1218], ["O", "2t", 0.5, 0.5, 0.3409]], "relaxed_in": "BEEF-vdW", "starting_structure": "a measured one from the Crystallography Open Database", "before_relaxation": {"space_group": "Pmmm", "cell": {"a": 3.814, "b": 3.881, "c": 11.639}, "sites": [["Ba", "2q", 0, 0, 0.3173], ["Y", "1a", 0, 0, 0], ["Cu", "1h", 0.5, 0.5, 0.5], ["Cu", "2t", 0.5, 0.5, 0.1455], ["O", "1d", 0.5, 0, 0.5], ["O", "2r", 0, 0.5, 0.1225], ["O", "2s", 0.5, 0, 0.123], ["O", "2t", 0.5, 0.5, 0.3412]]}}, "values": {"volume_Å3_per_atom": 13.89, "density_g_per_cm3": 6.12, "formation_energy_eV_per_atom": -1.853, "band_gap_eV": 0.0, "magnetic_order": "none"}, "measured": ["Measured at an unlisted temperature: a = 3.814 Å, b = 3.881 Å and c = 11.639 Å (Capponi et al., Europhysics Letters (EPL), 1987; COD 1001455). The relaxed volume is 4.8% larger. In the measured cell, the relaxed fractional coordinates put every atom within 0.05 Å of its measured place."], "notes_on_the_results": {"notes": ["Relaxed Ba₂YCu₃O₇: space group Pmmm, 13 atoms in the primitive cell, 13.89 Å³ per atom, 6.12 g/cm³", "Neighbours: Ba has 10 O at 2.77 to 3.10 Å. Y has 8 O (4 at 2.40 and 4 at 2.43 Å) [YO₈ cube]. Cu1 has 4 O (2 at 1.89 and 2 at 1.98 Å) [CuO₄ square]. Cu2 has 5 O (2 at 1.95, 2 at 2.00 and 1 at 2.31 Å) [CuO₅ square pyramid]. O1 has 2 Cu at 1.98 Å (180° apart) and 4 Ba at 2.88 Å. O2 and O3 have 2 Cu at 1.95 to 2.00 Å (160 to 163° apart), 2 Y at 2.40 to 2.43 Å and 2 Ba at 3.03 to 3.10 Å. O4 has 2 Cu at 1.89 and 2.31 Å (180° apart) and 4 Ba at 2.77 Å. The shortest Y–Cu distance is 3.26 Å, Ba–Cu 3.44 Å, Cu–Cu 3.48 Å, Ba–Y 3.80 Å, Ba–Ba 3.84 Å and Y–Y 3.84 Å.", "Formation energy: −1.853 eV per atom, from bcc Ba (space group Im-3m), hcp Y (space group P6_3/mmc), fcc Cu (space group Fm-3m) and O₂ molecules.", "Magnetism: no moments. No lower state came from starting with parallel or opposed spins. The first, coarse run had moments, which died in the relaxation.", "Band gap (BEEF-vdW): none, so it is a metal. The density of states at the Fermi level, averaged over about 0.1 eV, is 0.32 per eV per atom."]}, "run_times": {"this_calculation": ["VASP, BEEF-vdW single point, 8 runs (13 atoms): from 51 s (96 k-points, light settings) to 3.2 min (270 k-points) on 16 vCPUs, summing to 14 min.", "VASP, BEEF-vdW single point, 4 runs (26 atoms, 48 k-points, spin-polarised, light settings): 3.3 to 6.7 min each on 32 vCPUs (AMD EPYC), summing to 21 min.", "The learned potential PET-OMat, finite-difference Hessian to precondition DFT's relaxation, 2 runs (13 atoms): 10 to 11 s each on 4 vCPUs (AMD EPYC).", "VASP, BEEF-vdW relaxation, 2 runs (13 atoms, 120 k-points, spin-polarised, 4 steps): 14 to 17 min each on 16 vCPUs (AMD EPYC).", "VASP, BEEF-vdW single point with band energies (13 atoms, 270 k-points, bands at 142 k-points): 6.7 min on 16 vCPUs (AMD EPYC).", "Together these used 25 vCPU-hours."]}}